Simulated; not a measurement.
{"material": "amorphous SiO₂/largely crystalline HfO₂ with an oxide layer of 75% C and 25% Dy", "family": "dipole layers between amorphous silica and largely crystalline hafnia", "design": {"dopant": "Dy", "codopant": "C", "share": 75}, "added_cations_1e14_per_cm2": {"C": 5.44, "Dy": 1.81}, "method": "Learned potentials made this structure. NEP89 quenched the two films, and PET-MAD relaxed them, and then, with every mass set to 25 u, melted the middle of the stack at 5000 K, held it at 3200 K for 4.5 ps, cooled it to 1400 K in 9 ps and then to 100 K, and relaxed it. r²SCAN in our DFT code at 500 eV (PAW, Γ point, dipole correction) then relaxed it for up to 12 steps, towards 0.12 eV/Å. Atoms tagged 0 stayed where the potentials put them, and those tagged 2 moved as one body. The undoped stacks' and crystalline oxides' values were calculated beforehand in our DFT code, with the same PAW files. A threshold shift is the vacuum step of a blank, which is the same stack with a layer of HfO₂, less this stack's. The learned potential is poor for open 4f shells, so it melted Y in place of Dy, and only the DFT relaxation tells the two apart. There Dy is trivalent, with its 4f electrons held in the core, so their levels are left out of the gap. In trials with C alone, no chain of bonds joined the silica to the hafnia in 12 of 16 cells. The shift of such a cell is that of two separate faces with the oxide between them, and not of a bonded gate stack. About half of the carbon was free CO₂.", "check_against_measurements": "This method missed its check: for six elements, differences between mean shifts were 0.32 V off, where 0.25 was allowed and predicting no change gives 0.44. That supports a large change's direction, and not its size. The other quantities are unchecked. No measured shift was compared for C. Measured with Dy alone, in other stacks: about −0.25 V from a 1 nm cap, of which an unknown share reached the interface (Van Elshocht et al., Journal of Vacuum Science and Technology B 27, 209, 2009).", "limits": "There is no silicon channel, gate metal or fixed charge, and the layer was put at the interface by hand. The potentials have no explicit long-range electrostatics. PET-MAD's energies favour large dipoles more than r²SCAN's do, so it probably exaggerates differences between layers. The slab's free faces can set its gap. The melt's height is fixed by an assumed volume for each oxide, which the added thickness mostly repeats.", "note": "This is one small glass. Its step scatters from glass to glass by 0.6 to 1.2 V, depending on the layer, so only the mean of many is a prediction. A state's shares are as our DFT code divides it among the atoms, and another division would give other shares.", "caution": "Some of these results are doubtful; see the notes after them.", "zero_of_the_shifts": "The blank only adds HfO₂ to HfO₂, which should shift nothing, yet its vacuum step lies 0.26 ± 0.05 V from that of the stack with no layer, for an unknown cause. So the zero of these shifts is unsure by about that much, and those from the blank were mostly more negative than the measured ones.", "r2SCAN": {"vacuum_step_hafnia_less_silica_eV": -3.684, "slab_gap_eV": 0.919, "highest_filled_state_shares": {"O": 0.95, "Si": 0.05, "Hf": 0.0, "C": 0.0, "Dy": 0.0}, "lowest_empty_state_shares": {"O": 0.4, "Si": 0.0, "Hf": 0.6, "C": 0.0, "Dy": 0.0}, "threshold_shift_V": 2.065, "largest_force_left_eV_per_angstrom": 0.486, "dopants": {"C": {"effective_coordination_number": 2.41, "oxygen_bond_angstrom": 1.22, "share_of_its_oxygens_on_Si": 0.13, "share_of_its_oxygens_on_Hf": 0.4}, "Dy": {"effective_coordination_number": 5.44, "oxygen_bond_angstrom": 2.286, "share_of_its_oxygens_on_Si": 0.08, "share_of_its_oxygens_on_Hf": 0.85}}, "Si_O_Si_bridges": 45, "oxygens_on_one_Si": 6, "O_O_bonds": 0}, "structure_from_the_learned_potentials": {"cell_angstrom": [10.5, 10.5, 30.0], "elements": "O O O O O O Si Si O Si Si O Si Si O O O Si O O O O O Si O Si O O O O O O Si O O Si Si Si O Si O O O O Si O O O Si O O Si Si Si O Si O O O Si O Si O O O Si O O O Si O O O Hf O Hf O O Hf O O O O O Hf Hf O O O O O O Hf O Hf O O O O Hf O O O O O O Hf Hf Hf Hf O O Hf O O O Hf Hf O O O Hf O O O Hf Hf Hf O Hf O O O Hf Hf O O Hf O O O O O Hf O O O O C C O O O C C C O O Dy Dy O O C O O O O", "tags": "01001011010111000000111110000110010111011001010100001110001000111111111121122112221212221211211211112221111212112222212221212222212112111211211111111111111111111111111", "positions_angstrom": [[6.141, 8.973, 7.319], [10.019, 4.102, 11.366], [9.391, 1.949, 9.079], [10.166, 5.298, 6.273], [0.928, 7.79, 9.944], [6.963, 2.756, 8.432], [8.33, 3.184, 9.17], [0.759, 9.983, 13.406], [1.742, 6.793, 5.501], [4.61, 8.672, 10.402], [8.683, 5.002, 6.879], [8.631, 0.336, 11.089], [8.581, 3.708, 11.973], [0.942, 10.107, 16.511], [5.403, 3.307, 6.474], [3.148, 7.397, 7.678], [1.824, 9.548, 8.002], [3.17, 6.574, 6.273], [3.683, 3.306, 8.452], [4.172, 9.455, 9.068], [6.046, 9.194, 10.942], [8.456, 2.372, 12.885], [9.282, 7.028, 11.272], [3.381, 3.482, 10.058], [4.545, 7.08, 10.187], [0.199, 6.823, 6.023], [8.494, 9.266, 6.595], [4.538, 7.1, 5.545], [6.724, 8.22, 5.024], [3.223, 2.108, 10.93], [1.606, 3.258, 12.558], [7.877, 6.436, 6.658], [0.592, 8.653, 8.589], [1.974, 4.314, 10.206], [10.077, 9.801, 9.072], [9.06, 0.426, 9.554], [0.372, 7.408, 11.429], [6.503, 9.104, 12.498], [7.638, 0.006, 8.833], [7.851, 6.466, 11.781], [3.979, 4.107, 13.835], [3.407, 5.007, 6.525], [8.854, 4.558, 8.452], [1.115, 6.042, 11.987], [5.357, 8.448, 5.962], [8.014, 5.084, 12.67], [4.016, 9.436, 6.304], [5.251, 4.911, 19.081], [8.147, 7.855, 5.813], [7.968, 3.675, 6.194], [6.979, 1.038, 6.486], [7.304, 10.127, 7.307], [1.818, 1.753, 11.802], [5.37, 5.705, 9.95], [7.245, 10.398, 13.094], [4.506, 4.257, 7.44], [0.11, 7.644, 7.425], [5.345, 5.358, 8.354], [7.23, 7.662, 12.709], [3.329, 9.028, 7.753], [9.567, 7.525, 5.045], [6.842, 2.643, 6.822], [7.73, 3.408, 10.647], [9.831, 0.242, 13.457], [0.628, 1.289, 10.895], [8.573, 0.754, 12.623], [4.594, 4.45, 10.65], [0.934, 9.572, 14.987], [6.842, 6.066, 10.558], [1.081, 4.448, 11.559], [0.581, 8.648, 12.467], [1.946, 0.546, 12.967], [10.316, 3.558, 24.974], [5.29, 6.375, 17.626], [8.518, 8.135, 19.197], [10.314, 10.248, 23.449], [5.065, 9.13, 23.162], [1.803, 9.162, 20.112], [5.046, 6.102, 20.824], [5.064, 6.408, 22.962], [5.065, 3.879, 23.152], [6.813, 3.559, 24.972], [9.993, 2.378, 20.584], [8.564, 9.134, 23.156], [4.215, 9.422, 17.289], [6.814, 4.997, 23.443], [10.317, 6.364, 24.914], [10.312, 1.115, 24.926], [3.338, 10.425, 21.179], [1.564, 9.129, 23.157], [10.365, 7.562, 20.853], [3.267, 5.346, 21.376], [1.564, 7.656, 24.546], [9.925, 10.224, 21.326], [1.418, 3.06, 20.997], [8.565, 3.884, 23.16], [2.506, 10.228, 16.988], [3.76, 7.821, 21.183], [0.523, 4.926, 21.154], [5.25, 9.044, 20.63], [5.072, 1.158, 22.965], [8.564, 6.411, 22.96], [3.312, 8.804, 24.976], [6.642, 0.012, 21.282], [6.624, 7.773, 21.319], [3.82, 7.571, 16.994], [10.199, 2.037, 18.365], [1.564, 2.41, 24.551], [8.382, 6.922, 20.904], [5.064, 7.658, 24.549], [1.157, 3.405, 18.918], [10.192, 6.015, 17.309], [10.317, 4.995, 23.443], [3.315, 6.362, 24.918], [1.569, 6.406, 22.96], [10.313, 8.806, 24.973], [3.314, 10.243, 23.448], [10.157, 9.234, 19.553], [6.814, 6.365, 24.917], [6.815, 8.807, 24.975], [8.566, 1.163, 22.965], [7.334, 4.268, 19.051], [1.566, 3.876, 23.156], [5.734, 10.079, 16.04], [3.316, 3.556, 24.973], [3.316, 4.994, 23.443], [8.564, 7.661, 24.544], [5.066, 2.411, 24.547], [3.317, 1.114, 24.917], [8.461, 1.151, 20.85], [1.561, 1.156, 22.968], [1.135, 5.443, 14.913], [6.854, 5.202, 21.221], [6.815, 10.249, 23.45], [0.291, 5.242, 18.935], [8.842, 5.41, 19.694], [1.666, 0.846, 19.968], [8.565, 2.41, 24.551], [5.306, 7.496, 19.249], [9.74, 6.776, 14.776], [6.819, 1.116, 24.925], [0.306, 1.085, 16.766], [9.058, 0.451, 19.023], [1.908, 6.975, 20.983], [4.678, 5.128, 15.788], [6.06, 2.737, 17.35], [6.398, 8.147, 16.904], [7.853, 9.326, 15.758], [0.198, 6.105, 14.878], [3.86, 8.672, 12.975], [0.114, 9.072, 17.52], [3.065, 8.226, 13.754], [3.32, 2.784, 20.95], [6.63, 2.43, 16.372], [4.313, 4.626, 14.794], [6.694, 9.222, 16.175], [7.015, 2.532, 20.164], [3.574, 8.922, 11.687], [8.715, 7.456, 17.03], [5.022, 1.714, 20.653], [5.1, 8.988, 13.377], [4.861, 10.252, 19.04], [2.256, 10.333, 20.41], [1.873, 6.371, 19.16], [7.169, 2.153, 15.401], [8.8, 3.303, 18.016], [7.178, 5.697, 17.48]]}, "structure_after_r2SCAN": {"cell_angstrom": [10.5, 10.5, 30.0], "elements": "O O O O O O Si Si O Si Si O Si Si O O O Si O O O O O Si O Si O O O O O O Si O O Si Si Si O Si O O O O Si O O O Si O O Si Si Si O Si O O O Si O Si O O O Si O O O Si O O O Hf O Hf O O Hf O O O O O Hf Hf O O O O O O Hf O Hf O O O O Hf O O O O O O Hf Hf Hf Hf O O Hf O O O Hf Hf O O O Hf O O O Hf Hf Hf O Hf O O O Hf Hf O O Hf O O O O O Hf O O O O C C O O O C C C O O Dy Dy O O C O O O O", "tags": "01001011010111000000111110000110010111011001010100001110001000111111111121122112221212221211211211112221111212112222212221212222212112111211211111111111111111111111111", "positions_angstrom": [[6.141, 8.973, 7.319], [10.083, 4.164, 11.434], [9.391, 1.949, 9.079], [10.166, 5.298, 6.273], [0.946, 7.76, 9.908], [6.963, 2.756, 8.432], [8.336, 3.182, 9.16], [0.89, 10.035, 13.297], [1.742, 6.793, 5.501], [4.671, 8.698, 10.392], [8.683, 5.002, 6.879], [8.663, 0.321, 11.089], [8.644, 3.727, 11.977], [1.502, 9.874, 16.316], [5.403, 3.307, 6.474], [3.148, 7.397, 7.678], [1.824, 9.548, 8.002], [3.17, 6.574, 6.273], [3.683, 3.306, 8.452], [4.172, 9.455, 9.068], [6.101, 9.242, 10.941], [8.523, 2.387, 12.897], [9.319, 7.059, 11.311], [3.408, 3.509, 10.054], [4.617, 7.108, 10.189], [0.199, 6.823, 6.023], [8.494, 9.266, 6.595], [4.538, 7.1, 5.545], [6.724, 8.22, 5.024], [3.245, 2.144, 10.928], [1.728, 3.356, 12.605], [7.877, 6.436, 6.658], [0.592, 8.653, 8.589], [2.017, 4.364, 10.218], [10.077, 9.801, 9.072], [9.059, 0.428, 9.543], [0.418, 7.431, 11.404], [6.582, 9.157, 12.488], [7.638, 0.006, 8.833], [7.882, 6.479, 11.777], [4.657, 4.044, 13.547], [3.407, 5.007, 6.525], [8.854, 4.558, 8.452], [1.174, 6.096, 12.002], [5.357, 8.448, 5.962], [8.034, 5.097, 12.68], [4.016, 9.436, 6.304], [5.895, 4.606, 18.869], [8.147, 7.855, 5.813], [7.968, 3.675, 6.194], [6.979, 1.038, 6.486], [7.304, 10.127, 7.307], [1.862, 1.824, 11.838], [5.408, 5.716, 9.942], [7.39, 10.392, 13.133], [4.506, 4.257, 7.44], [0.11, 7.644, 7.425], [5.345, 5.358, 8.354], [7.241, 7.674, 12.708], [3.329, 9.028, 7.753], [9.567, 7.525, 5.045], [6.842, 2.643, 6.822], [7.794, 3.419, 10.656], [9.952, 0.259, 13.474], [0.585, 1.412, 11.064], [8.706, 0.773, 12.612], [4.628, 4.47, 10.644], [1.162, 9.46, 14.824], [6.89, 6.069, 10.55], [1.152, 4.498, 11.585], [0.684, 8.718, 12.358], [2.094, 0.609, 12.986], [10.933, 3.262, 24.79], [5.972, 6.084, 17.402], [9.144, 7.891, 19.016], [10.932, 9.952, 23.265], [5.682, 8.834, 22.978], [2.419, 8.856, 19.94], [5.643, 5.774, 20.615], [5.681, 6.112, 22.778], [5.682, 3.582, 22.968], [7.43, 3.263, 24.788], [10.755, 2.085, 20.531], [9.182, 8.837, 22.972], [4.824, 9.152, 17.008], [7.432, 4.701, 23.258], [10.934, 6.068, 24.73], [10.93, 0.819, 24.742], [3.977, 10.094, 20.991], [2.181, 8.832, 22.973], [10.964, 7.352, 20.75], [3.844, 4.984, 21.168], [2.181, 7.36, 24.362], [10.55, 9.955, 21.162], [2.156, 2.893, 20.832], [9.183, 3.587, 22.976], [3.108, 9.889, 16.638], [4.374, 7.463, 20.947], [1.127, 4.706, 20.989], [5.853, 8.719, 20.417], [5.689, 0.861, 22.781], [9.182, 6.114, 22.776], [3.929, 8.508, 24.792], [7.268, -0.273, 21.085], [7.222, 7.486, 21.176], [4.48, 7.283, 16.855], [10.993, 1.763, 18.311], [2.182, 2.113, 24.367], [9.005, 6.716, 20.746], [5.681, 7.361, 24.365], [1.927, 3.152, 18.794], [10.827, 5.73, 17.098], [10.934, 4.699, 23.259], [3.932, 6.066, 24.734], [2.186, 6.109, 22.776], [10.93, 8.509, 24.789], [3.932, 9.946, 23.264], [10.773, 8.976, 19.376], [7.431, 6.069, 24.733], [7.432, 8.51, 24.791], [9.183, 0.867, 22.781], [7.985, 4.024, 18.923], [2.184, 3.58, 22.972], [6.474, 9.892, 16.005], [3.933, 3.26, 24.789], [3.933, 4.698, 23.259], [9.181, 7.364, 24.36], [5.683, 2.115, 24.363], [3.934, 0.818, 24.733], [9.134, 0.927, 20.691], [2.178, 0.86, 22.784], [2.065, 5.723, 14.767], [7.457, 4.906, 21.037], [7.432, 9.952, 23.266], [0.814, 4.894, 18.702], [9.454, 5.213, 19.567], [2.358, 0.539, 19.718], [9.182, 2.114, 24.367], [6.015, 7.171, 19.061], [10.491, 6.763, 14.642], [7.436, 0.82, 24.741], [1.024, 0.883, 16.687], [9.731, 0.236, 18.881], [2.464, 6.661, 20.777], [5.363, 4.733, 15.649], [7.059, 2.517, 17.204], [7.065, 7.786, 16.482], [8.617, 9.223, 15.866], [1.045, 6.243, 14.702], [3.977, 8.685, 12.971], [0.758, 8.839, 17.386], [3.236, 8.149, 13.746], [4.015, 2.42, 20.931], [7.81, 2.08, 16.401], [4.997, 4.402, 14.577], [7.418, 9.016, 16.08], [7.681, 2.26, 20.002], [3.658, 8.933, 11.698], [9.37, 7.198, 16.824], [5.686, 1.361, 20.427], [5.181, 9.124, 13.386], [5.424, 9.917, 18.819], [2.902, 10.019, 20.204], [2.382, 6.074, 18.971], [8.539, 1.661, 15.621], [9.69, 3.17, 18.048], [7.878, 5.442, 17.36]]}, "notes_on_the_results": {"known_limit": "Where our DFT code holds a lanthanide's 4f shell in the core, it uses pslibrary's PAW files with an added f projector. That projector was set by agreement with VASP, so a repeat in VASP isn't wholly independent. "}, "run_times": ["melt and quench of 2 cells with the learned potential PET-MAD, 64 runs (167 atoms): 2,157 to 5,094 s each on 4 vCPUs (AMD EPYC, Intel Xeon).", "r²SCAN relaxation in our DFT code, 122 runs (167 atoms): 182 to 1,385 s each on 16 vCPUs (AMD EPYC, Intel Xeon).", "HSE06 single point in our DFT code, 4 runs (167 atoms): 470 to 719 s each on 16 vCPUs (AMD EPYC).", "r²SCAN relaxation in our DFT code (167 atoms): 643 s on 16 vCPUs (AMD EPYC)."]}